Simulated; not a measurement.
{"series": "Crystals of Mg with 2 ligands bound by 5 C", "what_changes": "the ligands, or the crystal's form", "about": "These values are gathered from the members' own records, and the series may have further members that aren't given here. A pair of members is compared in the methods that have both. The methods disagree on it if two put it in opposite orders, each by more than any stated margin, and it's otherwise too close to tell if one is within that margin. Signs are counted likewise. A percentage is null where the mean size is within the margin. Agreement between methods doesn't show that they're right.", "quantities": [{"quantity": "the static energy of sublimation, in kJ/mol", "methods_and_checks": ["Plane-wave PAW DFT in VASP 6.6.1, at 520 eV, without spin–orbit coupling. rev-vdW-DF2 relaxed the crystal, with its cell and in its starting symmetry unless a mode at Γ proved clearly unstable, and the free molecule. r²SCAN-D4, r²SCAN+rVV10 and, in all but the dearest crystals, PBE0-D4 are single points on those structures. The compound is taken to stay this crystal and to evaporate whole: melting, other crystal forms, the loss of a ligand and decomposition weren't calculated, so a value doesn't show that it can be sublimed. In a check against measurements, rev-vdW-DF2 met our marks for enthalpies and temperatures, but missed our mark for changes between like compounds. They're mostly halides, carbonyls, cyclopentadienyls and β-diketonates, with no amide or alkoxide. Some vibrations, single points and gases' shapes were redone after its first scores. On 69 measured crystals the enthalpy's mean error was 13% in rev-vdW-DF2, 13% in r²SCAN-D4, 19% in r²SCAN+rVV10 and 11% in PBE0-D4, with biases of +8%, +3%, +17% and +3%. Part of that is the measurements', as two of one compound differ by 13% on average, in the 39 that have several. In rev-vdW-DF2 the change between 92 like pairs was off by 14 kJ/mol (81% of its mean size), with the right sign in 40 of the 53 changes of 10 kJ/mol or more. On 29, the kelvins at which a measured pressure is reached were off by 8%, 12%, 8% and 12%, in that order of methods, and the pressures by a mean 1.0, 1.6, 1.0 and 1.7 powers of ten. For the 16 metal-organics, hypothetical packings included, log10 of the calculated pressure over the measured one averaged +1.2, +1.9, +0.1 and +2.4, and 9 M(acac)3's entropies of sublimation were 12 to 20% too high, which r²SCAN+rVV10's high enthalpies offset. Hypothetical packings were off by 24% in 25 enthalpies and 15% in 6 temperatures, in rev-vdW-DF2. The worst temperature, ZrBr4's, was off by -44%."], "members": [{"member": "Mg(C5H5)2 (C5H5 is c1cc[cH-]c1) in P2_1/c, hypothetical, packed as its analogue in COD 2101932", "note": "Free Mg(C5H5)2 has 1 mode under 15 cm⁻¹ in size. Unless it's only a group's turning, such a mode swings too far in the harmonic model, and each may overstate the pressure two to four times.", "rev-vdW-DF2": 83.3, "r²SCAN-D4": 74.9, "r²SCAN+rVV10": 85.9, "PBE0-D4": 72.1}, {"member": "Mg(C5Me5)2 (C5Me5 is Cc1c(C)c(C)[c-](C)c1C) in P2_1/c, COD 4349449", "rev-vdW-DF2": 111.6, "r²SCAN-D4": 98.2, "r²SCAN+rVV10": 115.5, "PBE0-D4": 90.8}], "agreement": {"margin": 2.0, "all methods": {"on_each_member's_sign": {"agree": 2, "disagree": 0}, "on_each_pair's_order": {"agree": 1, "disagree": 0}}, "r²SCAN-D4 against rev-vdW-DF2": {"on_each_member's_sign": {"agree": 2, "disagree": 0}, "on_each_pair's_order": {"agree": 1, "disagree": 0}, "mean_difference": -10.9, "mean_absolute_difference_as_percent_of_the_mean_size": 11.2, "mean_absolute_difference_in_changes_between_members_as_percent_of_their_mean_size": 17.7}, "r²SCAN+rVV10 against rev-vdW-DF2": {"on_each_member's_sign": {"agree": 2, "disagree": 0}, "on_each_pair's_order": {"agree": 1, "disagree": 0}, "mean_difference": 3.25, "mean_absolute_difference_as_percent_of_the_mean_size": 3.3, "mean_absolute_difference_in_changes_between_members_as_percent_of_their_mean_size": 4.6}, "PBE0-D4 against rev-vdW-DF2": {"on_each_member's_sign": {"agree": 2, "disagree": 0}, "on_each_pair's_order": {"agree": 1, "disagree": 0}, "mean_difference": -16.0, "mean_absolute_difference_as_percent_of_the_mean_size": 16.4, "mean_absolute_difference_in_changes_between_members_as_percent_of_their_mean_size": 33.9}}}]}